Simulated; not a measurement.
{"formula": "Ba3Sc2S6", "space_group": "I4/mmm", "property": "Bader charges", "method": {"name": "r²SCAN+rVV10, with Bader's analysis of the density", "program": "our DFT code", "known_error": "In our tests on over 100 crystals, our DFT code's and VASP's mean charges of an element differed by 0.01 e in the median, and by about 0.3 e at most, in perchlorates, where our DFT code's match a calculation with all the electrons."}, "notes": ["A Bader charge is not an oxidation state: in a salt it's usually smaller, and in an alloy it also counts how the atoms share the space.", "Our own script averages the atoms' charges, and gives any maximum of the density on a bond between two like atoms of a non-metal or metalloid to those atoms.", "The remaining notes are on the crystal's structure and ground state.", "The gap in r²SCAN+rVV10 is typically 20 to 30% too narrow, by our tests."], "caution": "The crystal's structure or ground state is in some doubt; see the notes after the results.", "structure": {"cell": {"a": 4.927, "c": 24.814}, "sites": [["Ba", "2a", 0, 0, 0], ["Ba", "4e", 0, 0, 0.1758], ["Sc", "4e", 0, 0, 0.3971], ["S", "4e", 0, 0, 0.301], ["S", "8g", 0, 0.5, 0.0826]], "relaxed_in": "r²SCAN+rVV10", "starting_structure": "a calculated one from the Alexandria database"}, "values": {"mean_charges_e": {"Ba": 1.51, "Sc": 1.81, "S": -1.36}, "mean_basin_volumes_Å3": {"Ba": 27.2, "Sc": 10.9, "S": 33.0}}, "ground_state": {"method": "r²SCAN+rVV10", "program": "our DFT code", "energy_above_hull_meV_per_atom": 55, "magnetic_order": "none"}, "notes_on_the_results": {"notes": ["The remaining notes are on the crystal's structure and ground state.", "The crystal lies 55 meV per atom above another structure of this formula, one from our own calculations in space group R-3c."]}, "run_times": {"this_property": ["Our DFT code, r²SCAN+rVV10 single point with Bader charges (11 atoms, 128 k-points): 23 s on 4 vCPUs (AMD EPYC)."]}}